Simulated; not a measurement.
{"formula": "Mo2CoNi6", "space_group": "C2/m", "property": "plasma frequency and Fermi velocity", "method": {"name": "r²SCAN", "program": "The DFT code and BoltzTraP2 26.3.1", "known_error": "In our tests on 28 metals, its plasma frequencies missed the measured ones by 13% in the median and were mostly too high, most of all in the magnets Fe and FeSn, at 1.7 and 2.6 times the measured."}, "notes": ["BoltzTraP2 interpolated the bands from 5558 irreducible k-points. The sums over the Fermi surface are at 300 K, without spin–orbit coupling. The plasma frequency is Drude's, unscreened. All electrons are taken to have one mean free path λ, which isn't calculated. Correlations that make electrons heavier are left out.", "These are the figures of the magnetic order that is given, and can change much with that order.", "The remaining notes are on the crystal's structure and ground state.", "r²SCAN puts the magnetic metals Cr, Fe and Co too low in energy beside many of their compounds, so one that has been made can seem unstable, most of all where that element is among its competing phases.", "r²SCAN can give a metal moments that are too large, or that the real one lacks, and can choose the wrong order."], "caution": "The crystal's structure or ground state is in some doubt; see the notes after the results.", "values": {"plasma_frequency_eV": 2.32, "rms_fermi_velocity_1e5_m_per_s": 1.54, "resistivity_times_mean_free_path_1e-16_ohm_m2": 15.6, "lowest_plasma_frequency_eV": 2.02, "highest_plasma_frequency_eV": 2.51, "resistivity_times_mean_free_path_along_best_axis_1e-16_ohm_m2": 14.1, "resistivity_times_mean_free_path_along_worst_axis_1e-16_ohm_m2": 19.2}, "structure": {"cell": {"a": 10.767, "b": 3.599, "c": 5.659, "beta": 108.78}, "sites": [["Mo", "4i", 0.4408, 0, 0.6733], ["Co", "2a", 0, 0, 0], ["Ni", "4i", 0.1103, 0, 0.6707], ["Ni", "4i", 0.2229, 0, 0.3316], ["Ni", "4i", 0.3322, 0, 0.001]], "relaxed_in": "r²SCAN", "starting_structure": "a calculated one from the Alexandria database"}, "ground_state": {"method": "r²SCAN", "program": "dft", "energy_above_hull_meV_per_atom": 97, "magnetic_order": "antiferromagnetic", "kind_of_order_is_decided_in_this_method": false}, "notes_on_the_results": {"notes": ["The plasma frequency is 2.51 eV at 21° from [10−1], 2.39 along b and 2.02 at 15° from [101], with a root mean square of 2.32. On their own k-mesh, these sums have 0.99 states per eV and atom at the Fermi level.", "The resistivity times λ is 14.1 × 10⁻¹⁶ Ω m² at 17° from [10−1], 14.5 along b and 19.2 at 19° from [101], with a harmonic mean of 15.6.", "The remaining notes are on the crystal's structure and ground state.", "The magnetic order is undecided, since the lowest states are too close to rank with confidence."]}, "run_times": {"this_property": ["r²SCAN single point with band energies, 42 runs (18 atoms, 480 k-points, spin-polarised): from 43 s (bands at 104 k-points) to 2.3 min (bands at 265 k-points) on 16 vCPUs, summing to 53 min.", "BoltzTraP2, band interpolation and Boltzmann transport, 4 runs (18 atoms, 28 bands): from 6 s (104 irreducible k-points) to 24 s (2,016 irreducible k-points) on 4 vCPUs (Intel Xeon), summing to 45 s.", "BoltzTraP2, band interpolation and Boltzmann transport (18 atoms, 28 bands, 5,558 irreducible k-points): 1.7 min on 32 vCPUs (Intel Xeon).", "Together these used 15 vCPU-hours."]}}